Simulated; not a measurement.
{"title": "CH₂F₂ breaking the Si–O back bond of (*O)₂SiF₂, on α-cristobalite SiO₂(101) with 4.9 single silanols per nm² (after 1 HF)", "sort": "cleavage of a back bond", "process": "chemical etching, by neutral molecules or atoms in a vacuum, with no ions, light or solvent", "equation": "(*O)₂SiF₂ + CH₂F₂(g) → (*O)SiF₃ + *OCH₂F", "notation": "A star marks an atom that is bound to the rest of the solid, a dot a dangling bond, and (g) one molecule or atom in the gas.", "surface": "α-cristobalite SiO₂(101) with 4.9 single silanols per nm². On the reacting Si atom, F took the place of OH. The surface had already been through (*O)₃SiF + HF(g) → (*O)₂SiF₂ + *OH. Each earlier step gave the lowest such product that a search found, whatever its barrier.", "molecules": ["CH₂F₂, difluoromethane"], "series": [{"series": "A molecule breaks one of a surface atom's bonds (the proton's relay: none; the surface: α-cristobalite SiO₂(101) with 4.9 single silanols per nm²; the site: 1; the bond: to *O (a back bond); the atom's end groups: F₂; the atom's bonds to the solid: 2; the earlier steps: 1 × HF)", "what_changes": "the etchant", "here": "CH₂F₂"}, {"series": "A molecule breaks one of a surface atom's bonds (the etchant: CH₂F₂; the proton's relay: none; the atom's end groups: F₂; the atom's bonds to the solid: 2; the earlier steps: 1 × HF; the kind of bond: one to the solid)", "what_changes": "the surface and its site", "here": "α-cristobalite SiO₂(101) with 4.9 single silanols per nm²; site 1; (*O)₂SiF₂; bond to *O (a back bond)"}, {"series": "A molecule breaks one of a surface atom's bonds (the etchant: CH₂F₂; the proton's relay: none; the surface: α-cristobalite SiO₂(101) with 4.9 single silanols per nm²; the site: 1; the atom's end groups at first: F; the kind of bond: one to the solid; the earlier steps' gas: HF)", "what_changes": "the number of earlier steps on that atom", "here": "1, (*O)₂SiF₂, bond to *O (a back bond)"}], "method": {"slab": "The slab was cut from the bulk crystal, with two sheets of tetrahedra. Its lowest layers are held at the bulk's places, and their cut bonds are capped with H. Its top was annealed with the learned potential PET-MAD-S 1.6, and r²SCAN+rVV10 then chose among several forms. For this record DFT relaxed all but the 40 held atoms of the slab's 113 (Si₃₂H₁₆O₆₃F₂), in a periodic cell of 12.86 by 12.86 Å at 99° (1.63 nm²) that is 22.5 Å high. The cell's sides and the held atoms' places were set beforehand, with our DFT code, another plane-wave PAW code.", "dft": "Plane-wave PAW DFT in VASP 6.6.1, with a cutoff of 500 eV, the Γ point alone, Gaussian smearing of 0.01 eV and a dipole correction. Each gas is one molecule in a box, at the same cutoff. The PAW datasets are VASP's C_GW_new, F_GW_new, H_GW, O_GW_new and Si, whose projectors are applied in real space on slabs. Structures were converged on r²SCAN+rVV10's own forces, to 0.03 eV/Å unless a doubt says otherwise, by our optimiser, in which a learned potential only chooses the next point. Each energy is then a single point from a fresh start, with its total moment held at a whole number. Where a closed shell on a slab had orbitals that polarise easily, or a narrow gap, a start with opposed moments was tried too, and a triplet if that won, if the gap was narrow or, in r²SCAN+rVV10, if one atom had filled and empty levels close together. A molecule with a small gap was tried at other total moments. Other methods began from r²SCAN+rVV10's moments, and on a slab kept an open shell's total. The lowest state is given, and that search can miss a lower one. The values in HSE06-D3(BJ), rev-vdW-DF2 and RPBE are such single points on r²SCAN+rVV10's structures, and not those methods' own minima or saddles. RPBE has no dispersion term, so can put a state that dispersion binds, as it does a large adsorbed molecule, far too high. Short launches in RPBE start each run, seed its spins, and print the charges of r²SCAN+rVV10's orbitals, which they then hold still. Their energies and forces, of which VASP can warn, aren't used. HSE06's exact exchange is on VASP's coarser grid (PRECFOCK = Fast), which by an estimate puts about 1% of such cases off by 0.02 to 0.05 eV, or over 10% of a small value.", "search": "Paths were searched with the potential PET-MAD (PET-MAD-S 1.6, learned from r²SCAN without spin), with D3(BJ) added. From 2 choices of reacting atoms it relaxed 218 poses with the bonds half made, tried to climb from 28 of them to saddles, and drove the bonds from 16 other starts, and found 25 paths, repeats included. 8 of the lowest paths were then tried in DFT. The record gives one that runs downhill from the gas if there is one, and otherwise the lowest, preferring those without side reactions. Each saddle has a negative curvature in DFT, and was followed down on both sides. A lower path, or another reaction altogether, may exist. Any barrier between the gas and the path's start wasn't searched for in DFT. Beside those counts, a second search from 40 new starts, with another learned potential, offered DFT two further paths. The lowest product was also sought by a second search, from new starts.", "clusters": "A value “on a cluster” is the slab's in HSE06-D3(BJ), plus the named method's less HSE06-D3(BJ)'s on CH6F4O2Si2, which is cut from each structure around the reacting atoms, with H on its 4 cut bonds. A gas is its own cluster. Those runs are PySCF's, all-electron and scalar-relativistic (X2C), with density fitting and no counterpoise correction. The functionals are in x2c-TZVPPall with added diffuse functions, and the VV10 and rVV10 terms are evaluated on densities that were converged without them. CCSD(T) is on restricted Hartree–Fock orbitals in x2c-TZVPPall, with a frozen core, and without the empty natural orbitals that MP2 and HSE06 hardly fill. MP2 adds those orbitals and the step to x2c-QZVPPall with diffuse functions, without extrapolating. Whatever the cluster leaves out, such as most of a molecule's binding by dispersion, stays the hybrid's. As a test of the cut, the change from r²SCAN+rVV10 to HSE06-D3(BJ) in the barrier differs by 0.04 eV between cluster and slab, or 2% of that value. In six steps of deposition, ωB97M-V's values on a cluster lay a mean 0.07 eV (6%) from its values on the whole slab in our DFT code, mostly binding more, and 0.19 eV (25%) for one adsorption.", "zero_point_terms": "They are harmonic, from the vibrations of 11 atoms at and around the reacting bonds, with all the others held. DFT's are from central differences of 0.03 Å, which soften the turning of an X–H, so that a free H₂'s or HF's reads up to about 200i cm⁻¹. "}, "known_errors": ["Where 17 saddles from the same search were set against experiments, mostly for small molecules on silicon and metals, r²SCAN+rVV10's energy from the gas was off by 0.38 eV on average (70% of their mean size), and too low in 16. Against seven measured activation energies of eliminations from silanes, halodisilanes and germanes in the gas, r²SCAN+rVV10 with zero-point terms was off by 0.18 eV on average (8%), and missed our mark on the changes between like reactions (0.28 eV off, or about 100% of their mean size). On those molecules ωB97M-V (7%) and CCSD(T) (5%) met our marks. The highest step of one atom's removal didn't predict the measured activation energies of eight whole etches of Si and SiO₂, and missed our mark. Three of those, all by halogens or their atoms, had a stage for which no path to a stable product was found, and the other five were off by 0.8 eV on average (about 80%). These checks, and any counts of repeated searches, are from calculations in our DFT code, another code. The quickest 26 of 28 steps that were searched afresh in both codes had the same sort of outcome, though in one a search found only a part of the path. Their r²SCAN+rVV10 barriers and other energies differed by a mean 0.018 eV (under 2%), and by at most 0.05 eV but for two reaction energies (0.13 and 0.28 eV), whose searches probably found different products. The other 2 weren't compared.", "In a random 44 steps with a whole barrier, a harder search from another seed moved that by a mean 0.04 eV (3%), and lowered no highest saddle by over 0.05 eV, but in two it found only a barrier 0.3 or 0.5 eV (5 or 48%) higher. Of eight with a partial or stray path, it lowered one by 1.05 eV (75% of those barriers' mean). Of 11 with no barrier, it gave a saddle in one. ", "Energies are electronic ones, extrapolated to no smearing, with no zero-point, thermal or entropy terms and no spin–orbit coupling. They hold for this slab and coverage, and the slab's size wasn't varied for this case.", "A surface that earlier steps prepared may not be in its lowest form. "], "reacting_bonds": {"mechanism_searched": "The reacting Si atom gains F, and the O atom from which it parts gains CH₂F.", "site_and_mechanism": "directly", "bonds_to_form": ["Si81–F117", "O85–C114"], "bonds_to_break": ["F117–C114", "Si81–O85"]}, "outcome": "One saddle was found on the path.", "values": [{"quantity": "barrier", "definition": "The energy of the saddle less that of the path's start.", "eV": {"r²SCAN+rVV10": 2.28, "CCSD(T) on a cluster": 2.62, "HSE06-D3(BJ)": 2.55, "rev-vdW-DF2": 2.2, "RPBE": 2.57, "ωB97M-V on a cluster": 2.46}, "agreement": "The slab's 3 methods with dispersion span 0.35 eV, or 15% of r²SCAN+rVV10's value.", "zero_point_term_to_add_eV": {"r²SCAN+rVV10": -0.05}}, {"quantity": "saddle's energy from the gas", "definition": "The energy of the saddle less that of the reactants apart. It's negative where the saddle lies below the gas's level.", "eV": {"r²SCAN+rVV10": 1.93, "CCSD(T) on a cluster": 2.31, "HSE06-D3(BJ)": 2.25, "rev-vdW-DF2": 1.92, "RPBE": 2.64, "ωB97M-V on a cluster": 2.14}, "agreement": "The slab's 3 methods with dispersion agree on the sign, and span 0.33 eV, or 17% of r²SCAN+rVV10's value. RPBE, without dispersion, has the same sign as r²SCAN+rVV10.", "zero_point_term_to_add_eV": {"r²SCAN+rVV10": -0.03}}, {"quantity": "reverse barrier", "definition": "The energy of the saddle less that of the path's end.", "eV": {"r²SCAN+rVV10": 2.08, "CCSD(T) on a cluster": 2.38, "HSE06-D3(BJ)": 2.24, "rev-vdW-DF2": 1.95, "RPBE": 2.0, "ωB97M-V on a cluster": 2.2}, "agreement": "The slab's 3 methods with dispersion span 0.29 eV, or 14% of r²SCAN+rVV10's value.", "zero_point_term_to_add_eV": {"r²SCAN+rVV10": -0.1}}, {"quantity": "largest rise", "definition": "Each method's own largest rise from one state to a later one, between the reactants and the products, among the states that it calculated. In r²SCAN+rVV10 it's from the path's start to the saddle.", "eV": {"r²SCAN+rVV10": 2.28, "CCSD(T) on a cluster": 2.62, "HSE06-D3(BJ)": 2.55, "rev-vdW-DF2": 2.2, "RPBE": 2.64, "ωB97M-V on a cluster": 2.46}, "agreement": "The slab's 3 methods with dispersion span 0.35 eV, or 15% of r²SCAN+rVV10's value.", "zero_point_term_to_add_eV": {"r²SCAN+rVV10": -0.05}}, {"quantity": "adsorption energy", "definition": "The energy of the path's start less that of the reactants apart. It's negative where the gas binds, before it reacts. Only places near the reacting sites were searched.", "eV": {"r²SCAN+rVV10": -0.35, "CCSD(T) on a cluster": -0.31, "HSE06-D3(BJ)": -0.3, "rev-vdW-DF2": -0.28, "RPBE": 0.07, "ωB97M-V on a cluster": -0.32}, "agreement": "The slab's 3 methods with dispersion agree on the sign, and span 0.07 eV, or 20% of r²SCAN+rVV10's value. RPBE, without dispersion, has the opposite sign to r²SCAN+rVV10.", "zero_point_term_to_add_eV": {"r²SCAN+rVV10": 0.02}}, {"quantity": "reaction energy", "definition": "The energy of the path's end less that of the reactants apart. It's negative where the step releases energy. The product is the minimum in which this path ends, and may not be the lowest.", "eV": {"r²SCAN+rVV10": -0.15, "CCSD(T) on a cluster": -0.07, "HSE06-D3(BJ)": 0.0, "rev-vdW-DF2": -0.03, "RPBE": 0.64, "ωB97M-V on a cluster": -0.06}, "agreement": "The slab's 3 methods with dispersion span 0.15 eV, or 100% of r²SCAN+rVV10's value. RPBE, without dispersion, has the opposite sign to r²SCAN+rVV10.", "zero_point_term_to_add_eV": {"r²SCAN+rVV10": 0.07}}, {"quantity": "reaction energy to the lowest product found", "definition": "The same equation's energy, to the lowest product of a separate search over sites and conformers, which a learned potential proposed and DFT relaxed. No path to that product was calculated. This case's series take this value. Its route or site: directly. In it O78 is bonded to C114 and Si54; Si81 is bonded to F117, F111, F112 and O85; C114 is bonded to H115, H116, O78 and F118; F117 is bonded to Si81.", "eV": {"r²SCAN+rVV10": -0.3, "HSE06-D3(BJ)": -0.14, "rev-vdW-DF2": -0.21, "RPBE": 0.37}, "agreement": "The slab's 3 methods with dispersion agree on the sign, and span 0.16 eV, or 53% of r²SCAN+rVV10's value. RPBE, without dispersion, has the opposite sign to r²SCAN+rVV10."}], "rate_constants": {"about": "log₁₀ of rates in s⁻¹ over one saddle at one site, by harmonic transition-state theory. Each takes its method's energies, and r²SCAN+rVV10's quantum vibrations of the atoms that the zero-point terms cover, with those under 50 cm⁻¹ raised to that. The spread is that of the methods with dispersion. It isn't the whole error, since tunnelling, other paths, anharmonic motion and the other atoms' entropy are left out. None is given where a barrier is too low for the theory, or from a molecule that the method binds by under 3kT. They haven't been checked against measurements, and aren't rates of growth or etching.", "tables": [{"of": "From the gas over the saddle. It's for a free site and an ideal gas at 1 Torr, and holds while adsorbed molecules mostly desorb again. None is given where they would mostly fill the site.", "rates": [{"celsius": 25, "log10_per_second": {"r²SCAN+rVV10": -31.5, "CCSD(T) on a cluster": -37.9, "HSE06-D3(BJ)": -36.8, "rev-vdW-DF2": -31.4, "RPBE": -43.5, "ωB97M-V on a cluster": -35.0}, "spread_in_decades": 6.5}, {"celsius": 250, "log10_per_second": {"r²SCAN+rVV10": -17.4, "CCSD(T) on a cluster": -21.1, "HSE06-D3(BJ)": -20.5, "rev-vdW-DF2": -17.4, "RPBE": -24.3, "ωB97M-V on a cluster": -19.4}, "spread_in_decades": 3.7}, {"celsius": 600, "log10_per_second": {"r²SCAN+rVV10": -9.7, "CCSD(T) on a cluster": -11.9, "HSE06-D3(BJ)": -11.5, "rev-vdW-DF2": -9.6, "RPBE": -13.8, "ωB97M-V on a cluster": -10.9}, "spread_in_decades": 2.3}]}, {"of": "From the path's start over the saddle. The molecule can desorb instead, so this doesn't rank gases by how readily they react.", "rates": [{"celsius": 25, "log10_per_second": {"r²SCAN+rVV10": -26.2, "CCSD(T) on a cluster": -31.9, "HSE06-D3(BJ)": -30.7, "rev-vdW-DF2": -24.9, "RPBE": null, "ωB97M-V on a cluster": -29.2}, "spread_in_decades": 7.0}, {"celsius": 250, "log10_per_second": {"r²SCAN+rVV10": -10.1, "CCSD(T) on a cluster": -13.3, "HSE06-D3(BJ)": -12.7, "rev-vdW-DF2": -9.4, "RPBE": null, "ωB97M-V on a cluster": -11.8}, "spread_in_decades": 3.9}, {"celsius": 600, "log10_per_second": {"r²SCAN+rVV10": -1.4, "CCSD(T) on a cluster": -3.4, "HSE06-D3(BJ)": -3.0, "rev-vdW-DF2": -1.0, "RPBE": null, "ωB97M-V on a cluster": -2.5}, "spread_in_decades": 2.4}]}, {"of": "Backwards from the path's end over the saddle.", "rates": [{"celsius": 25, "log10_per_second": {"r²SCAN+rVV10": -20.7, "CCSD(T) on a cluster": -25.8, "HSE06-D3(BJ)": -23.5, "rev-vdW-DF2": -18.6, "RPBE": -19.5, "ωB97M-V on a cluster": -22.8}, "spread_in_decades": 7.2}, {"celsius": 250, "log10_per_second": {"r²SCAN+rVV10": -6.1, "CCSD(T) on a cluster": -9.0, "HSE06-D3(BJ)": -7.7, "rev-vdW-DF2": -4.9, "RPBE": -5.4, "ωB97M-V on a cluster": -7.3}, "spread_in_decades": 4.1}, {"celsius": 600, "log10_per_second": {"r²SCAN+rVV10": 1.7, "CCSD(T) on a cluster": 0.0, "HSE06-D3(BJ)": 0.8, "rev-vdW-DF2": 2.5, "RPBE": 2.2, "ωB97M-V on a cluster": 1.0}, "spread_in_decades": 2.5}]}]}, "states": {"about": "All of these are r²SCAN+rVV10's, unless a key names another method. An atom's number is its place in the cell, and a bonded neighbour is any atom within about 1.3 times the sum of the covalent radii, which at a saddle can be a mere contact. Energies count from the surface before the step, with any arriving gas far away. An imaginary wavenumber is from DFT's curvature along a direction that the optimiser's model gave, so its size is roughly a lower limit. Stiff vibrations are the harmonic ones above 1300 cm⁻¹, of the atoms around the reacting bonds alone. A slab's gap and edges are those of the whole thin slab at its k-points, surface states and underside included, so they aren't the material's own. Where a molecule has no bound empty level, its LUMO is a state of its box. The dipole is the whole cell's, and is positive where its positive end is on top. Bader's charges are from VASP's smooth valence density, in basins that critic2 found, and in tests lay up to 0.23 e from those of our DFT code (about 6% of Si's, and 10% of H's). ", "in_order": [{"state": "the surface before the step", "is": "a minimum", "lengths_Å": {"Si81–O85": 1.6}, "bonded_neighbours_Å": {"Si81": "F112 1.57, F111 1.58, O85 1.60, O78 1.60", "O85": "Si81 1.60, Si61 1.61"}, "bader_charges_e": {"Si81": 3.28, "O85": -1.62}, "gap_eV": {"r²SCAN+rVV10": 6.61, "HSE06-D3(BJ)": 7.72}, "band_edges_from_the_vacuum_eV": {"r²SCAN+rVV10": {"highest_filled": -8.2, "lowest_empty": -1.59}, "HSE06-D3(BJ)": {"highest_filled": -9.14, "lowest_empty": -1.41}}, "dipole_e_Å": -0.17, "angles_deg": {"Si81–O85–Si61": 159}}, {"state": "the arriving gas", "is": "a molecule of CH₂F₂", "lengths_Å": {"F117–C114": 1.36}, "stiff_vibrations_per_cm": [1437, 1518, 3028, 3103], "bonded_neighbours_Å": {"C114": "H115 1.09, H116 1.09, F117 1.36, F118 1.36", "F117": "C114 1.36"}, "bader_charges_e": {"C114": 1.16, "F117": -0.67}, "homo_lumo_gap_eV": {"r²SCAN+rVV10": 8.4, "HSE06-D3(BJ)": 9.16}}, {"state": "the path's start", "is": "a minimum", "energy_eV": -0.35, "lengths_Å": {"Si81–F117": 3.3, "O85–C114": 3.35, "F117–C114": 1.36, "Si81–O85": 1.6}, "stiff_vibrations_per_cm": [1439, 1517, 3062, 3153], "bonded_neighbours_Å": {"Si81": "F112 1.58, F111 1.58, O78 1.59, O85 1.60", "O85": "Si81 1.60, Si61 1.61", "C114": "H115 1.09, H116 1.09, F117 1.36, F118 1.38", "F117": "C114 1.36"}, "bader_charges_e": {"Si81": 3.28, "O85": -1.62, "C114": 1.1, "F117": -0.67, "sum over the atoms from the gas": 0.0}, "gap_eV": {"r²SCAN+rVV10": 6.67, "HSE06-D3(BJ)": 7.76}, "dipole_e_Å": -0.16}, {"state": "the saddle", "is": "a saddle", "energy_eV": 1.93, "lengths_Å": {"Si81–F117": 1.66, "O85–C114": 2.45, "F117–C114": 2.22, "Si81–O85": 1.76}, "angles_deg": {"C114–F117–Si81": 112, "O85–Si81–F117": 85, "F117–C114–O85": 59, "Si81–O85–C114": 99}, "imaginary_wavenumber_per_cm": 318, "stiff_vibrations_per_cm": [1355, 1502, 3105, 3285], "bonded_neighbours_Å": {"Si81": "F111 1.59, F117 1.66, F112 1.71, O78 1.64, O85 1.76", "O85": "Si61 1.62, Si81 1.76", "C114": "H116 1.09, H115 1.09, F118 1.26", "F117": "Si81 1.66"}, "bader_charges_e": {"Si81": 3.29, "O85": -1.55, "C114": 0.78, "F117": -0.8, "sum over the atoms from the gas": -0.05}, "gap_eV": {"r²SCAN+rVV10": 2.49, "HSE06-D3(BJ)": 3.79}, "dipole_e_Å": 0.08}, {"state": "the path's end", "is": "a minimum", "energy_eV": -0.15, "lengths_Å": {"Si81–F117": 1.57, "O85–C114": 1.41, "F117–C114": 2.79, "Si81–O85": 2.89}, "stiff_vibrations_per_cm": [1427, 1528, 3081, 3173], "bonded_neighbours_Å": {"Si81": "F111 1.55, F117 1.57, F112 1.60, O78 1.59", "O85": "C114 1.41, Si61 1.65", "C114": "H116 1.09, H115 1.09, F118 1.38, O85 1.41", "F117": "Si81 1.57"}, "bader_charges_e": {"Si81": 3.28, "O85": -1.39, "C114": 1.07, "F117": -0.83, "sum over the atoms from the gas": -0.24}, "gap_eV": {"r²SCAN+rVV10": 6.51, "HSE06-D3(BJ)": 7.61}, "dipole_e_Å": -0.15}]}, "structures": {"about": "Positions in Å of the reacting groups and the atoms that hold them, with the vacuum along +z. The minima and saddles are r²SCAN+rVV10's. The slab is periodic in its plane, so two bonded atoms may be printed a cell apart.", "the path's start": "Si61 7.35 14.11 11.82; O78 3.70 13.30 12.45; Si81 4.89 13.11 13.49; O85 6.32 13.49 12.90; F111 4.56 14.07 14.70; F112 4.93 11.66 14.12; C114 8.24 11.91 15.15; H115 8.10 11.89 14.07; H116 8.20 10.92 15.62; F117 7.30 12.72 15.71; F118 9.47 12.46 15.43", "the saddle": "Si61 7.36 14.10 11.90; O78 4.04 13.33 12.21; Si81 4.77 13.36 13.67; O85 6.37 13.35 12.93; F111 5.02 14.74 14.42; F112 3.27 13.14 14.46; C114 7.50 11.85 14.50; H115 8.02 12.04 13.57; H116 7.07 10.89 14.79; F117 5.29 12.02 14.50; F118 7.66 12.70 15.43", "the path's end": "Si61 7.59 14.02 11.79; O78 3.84 13.27 12.42; Si81 4.17 13.27 13.97; O85 6.82 13.00 12.83; F111 4.95 14.53 14.44; F112 2.80 13.27 14.79; C114 7.51 12.45 13.93; H115 8.56 12.25 13.68; H116 7.00 11.54 14.24; F117 4.82 11.93 14.46; F118 7.49 13.35 14.97"}, "run_times": ["search for the lowest product with the learned potential PET-MAD and D3(BJ), 2 runs (113 to 118 atoms): 474 to 660 s each on 16 vCPUs (AMD EPYC).", "relaxations with the learned potential PET-MAD and D3(BJ) (113 atoms): 510 s on 8 vCPUs (AMD EPYC).", "search for the step's paths with the learned potential PET-MAD and D3(BJ) (118 atoms): 4,616 s on 16 vCPUs (AMD EPYC).", "starts for a second search with the learned potential PET-MAD and D3(BJ) (118 atoms): 628 s on 8 vCPUs (AMD EPYC).", "searches for saddles and their ends with a learned potential, and not DFT (118 atoms): 197 s on one shared H100.", "single points on a second search's paths with the learned potential PET-MAD and D3(BJ) (118 atoms): 126 s on 4 vCPUs (AMD EPYC).", "first guesses at the step's saddles with the learned potential PET-MAD and D3(BJ) (118 atoms): 615 s on 16 vCPUs (AMD EPYC).", "relaxations with a learned potential, and not DFT (118 atoms): 73 s on one shared H100.", "checks of the proposed structures with the learned potential PET-MAD and D3(BJ) (118 atoms): 57 s on 8 vCPUs (AMD EPYC).", "single points of a molecule or a capped cluster in HSE06-D3(BJ), ωB97M-V, r²SCAN+rVV10, in a triple-zeta basis, in PySCF, 5 runs (5 to 15 atoms): 31 to 123 s each on 8 vCPUs (AMD EPYC).", "CCSD(T) of a molecule or a capped cluster in a triple-zeta basis, with MP2 in a quadruple-zeta one, in PySCF, 2 runs (5 to 10 atoms): 20 to 132 s each on 8 vCPUs (AMD EPYC).", "CCSD(T) of a molecule or a capped cluster in a triple-zeta basis, with MP2 in a quadruple-zeta one, in PySCF, 3 runs (15 atoms): 566 to 794 s each on 16 vCPUs (AMD EPYC, Intel Xeon)."]}